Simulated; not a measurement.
{"formula": "MgZn2O3", "space_group": "P-3m1", "property": "Seebeck coefficient against doping and temperature", "of": {"carriers": "electrons"}, "method": {"name": "Boltzmann equation at a constant relaxation time, on HSE06's bands with spin–orbit coupling, as our own script fitted them to its levels and r²SCAN's", "program": "The DFT code and BoltzTraP2 26.3.1", "known_error": "In our only tests with gaps over 1 eV in r²SCAN, on three oxides and TiCoSb, whose gaps reach 2.2 eV, it fell short of all 14 measured coefficients, typically by a third."}, "notes": ["BoltzTraP2 interpolated the bands from 377 k-points that symmetry leaves distinct, and misses further points near the edges by about 1 meV.", "Each mass is that of one parabolic band with as many electrons and the same conductivity or Seebeck coefficient.", "The values without an axis are for grains of all orientations side by side.", "While one sign of carrier conducts, the coefficient depends on how the relaxation time changes with energy, and not on its length. The second set of values has scattering in proportion to the density of states, which in doped crystals missed measurements by more, nearly always falling short, and sometimes had the wrong sign.", "The highest power factor is sought among the dopings of 10¹⁷ to 10²¹ per cm³ that give the coefficient the carriers' own sign, and leave the Fermi level within 0.5 eV of the gap.", "Doping only moves the Fermi level in the static crystal's bands, which is crude at 10²¹ per cm³. Phonon drag and polarons are left out, and whether the crystal can be so doped or so heated isn't calculated.", "The remaining notes are on the crystal's structure and ground state.", "The gap in r²SCAN is typically 20 to 30% too narrow, by our tests."], "caution": "Some of these results are doubtful; see the notes after them.", "structure": {"cell": {"a": 3.006, "c": 7.342}, "sites": [["Mg", "1a", 0, 0, 0], ["Zn", "2d", "1/3", "2/3", 0.3317], ["O", "1b", 0, 0, 0.5], ["O", "2d", "1/3", "2/3", 0.8386]], "relaxed_in": "r²SCAN", "starting_structure": "a calculated one from the Alexandria database"}, "values": {"net_doping_per_cm3": [1e+18, 1e+19, 1e+20, 1e+21], "seebeck_coefficient_microvolt_per_K": {"300 K": [-329, -148, -40, null], "600 K": [-419, -227, -77, null], "900 K": [-472, -278, -110, null]}, "seebeck_coefficient_with_scattering_by_density_of_states_microvolt_per_K": {"300 K": [-281, -110, -23, null], "600 K": [-370, -182, -48, null], "900 K": [-422, -229, -72, null]}, "seebeck_coefficient_by_axis_microvolt_per_K": {"a": {"300 K": [-329, -148, -40, null], "600 K": [-419, -227, -78, null], "900 K": [-473, -278, -110, null]}, "c": {"300 K": [-329, -148, -40, null], "600 K": [-418, -226, -77, null], "900 K": [-472, -277, -109, null]}}, "conductivity_over_relaxation_time_1e18_per_ohm_m_s": {"300 K": [0.1, 0.99, 9.1, null], "600 K": [0.097, 0.96, 9.0, null], "900 K": [0.094, 0.94, 8.9, null]}, "conductivity_over_relaxation_time_by_axis_1e18_per_ohm_m_s": {"a": {"300 K": [0.1, 0.99, 9.2, null], "600 K": [0.098, 0.97, 9.1, null], "900 K": [0.095, 0.94, 8.9, null]}, "c": {"300 K": [0.099, 0.98, 8.9, null], "600 K": [0.096, 0.95, 8.8, null], "900 K": [0.093, 0.92, 8.7, null]}}, "fermi_level_above_the_conduction_band_bottom_eV": {"300 K": [-0.03, 0.05, 0.27, null], "600 K": [-0.12, 0.01, 0.26, null], "900 K": [-0.23, -0.04, 0.24, null]}, "conductivity_mass_in_electron_masses": {"300 K": [0.28, 0.29, 0.31, null], "600 K": [0.29, 0.29, 0.31, null], "900 K": [0.3, 0.3, 0.32, null]}, "seebeck_mass_in_electron_masses": {"300 K": [0.28, 0.28, 0.29, null], "600 K": [0.28, 0.28, 0.29, null], "900 K": [0.28, 0.28, 0.29, null]}, "highest_power_factor_over_relaxation_time_1e10_W_per_m_K2_s": {"300 K": 2.2, "600 K": 6.1, "900 K": 11}, "doping_at_that_power_factor_per_cm3": {"300 K": 1e+19, "600 K": 4e+19, "900 K": 7e+19}, "seebeck_coefficient_at_that_power_factor_microvolt_per_K": {"300 K": -130, "600 K": -132, "900 K": -136}, "gap_of_these_bands_eV": 3.75}, "ground_state": {"method": "r²SCAN", "program": "dft", "energy_above_hull_meV_per_atom": 68, "magnetic_order": "none"}, "notes_on_the_results": {"notes": ["The bands are r²SCAN's, corrected by a fit to HSE06's own levels at 62 k-points. Near the edges the fit misses a point that is left out of it by about 1 meV, on average.", "The bands have a gap of 3.75 eV, against a gap of 2.61 eV in r²SCAN with spin–orbit coupling.", "Within 0.3 eV of their bottom, the conduction bands have minima at Γ (one valley).", "A null Seebeck coefficient at one doping is where the Fermi level would lie over 0.5 eV beyond the gap, which wasn't calculated.", "The remaining notes are on the crystal's structure and ground state.", "Another structure of this formula, one from Alexandria in space group Cc, lies 21 meV per atom below the crystal."]}, "run_times": {"this_property": ["r²SCAN+SOC single point with band energies, 4 runs (6 atoms, 144 k-points): from 8 s (bands at 12 k-points) to 19 s (bands at 79 k-points) on 4 vCPUs (Intel Xeon), summing to 56 s.", "r²SCAN+SOC single point with band energies (6 atoms, 144 k-points, bands at 237 k-points): 10 s on 16 vCPUs (Intel Xeon).", "Gaussian-process model of a hybrid's correction to the bands, 3 runs: 1 s each on 4 vCPUs, summing to 3 s.", "HSE06+SOC single point with band energies, 2 runs (6 atoms, 72 k-points, light settings): 39 s (bands at 20 k-points) and 52 s (bands at 28 k-points) on 16 vCPUs (Intel Xeon).", "BoltzTraP2, band interpolation and Boltzmann transport (6 atoms, 8 bands, 377 irreducible k-points): 8 s on 4 vCPUs (AMD EPYC).", "BoltzTraP2, band interpolation and search for valleys (6 atoms, 8 bands, 377 irreducible k-points): 4 s on 4 vCPUs (AMD EPYC).", "Together these used 32 vCPU-minutes."]}}